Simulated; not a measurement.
{"film": "amorphous In–Ga oxide (In:Ga = 1:5)", "defect": "one added H", "method": "Plane-wave PAW DFT in VASP 6.6.1, with the potentials In_d, Ga_d_GW, Zn, O and H, at 450 eV, in a periodic amorphous cell of about 72 metal atoms, made self-consistent at the one k-point (¼, ¼, ¼). Each run begins with a rough one in PBEsol, which in a charged cell gives a BRMIX warning, as it starts from neutral atoms. Every run is a single point at a structure that r²SCAN relaxed in our DFT code, in a cell that a learned potential had quenched. A defect's structure is a minimum from a search about one site. It needn't be the lowest there, nor its charge the stable one. The cell has one defect for about 100 O, and a uniform background cancels any charge. Its O are matched to the perfect film's by the least movement, which also names any vacant site, and a distance from the defect is from the nearest of that site and its H. r²SCAN and LAK are meta-GGAs, and HSE06 is a screened hybrid. A shift is a core electron's binding energy, as XPS sees it, less its element's mean in the perfect cell. An initial-state shift has no hole, and is that of the depth of r²SCAN's 1s level, for the metals too. A shift with the hole comes from the cost in total energy of taking an electron from one atom's O 1s, In 3d, Ga 2p or Zn 2p shell and out of the cell, while the valence electrons relax, without spin, and the atoms and the other core electrons are held. That cost less the 1s level's depth is set against its mean over eight O, or two atoms of that metal, drawn at random from the perfect cell, and the difference is added to the initial-state shift. A defect's cell is aligned with the perfect one on the levels of the half of the atoms that lie furthest from the defect. The atoms described are any hydroxyl's O, the nearest metal to any H on metal and, where electrons are trapped, the nearby metal or pair of metals whose spheres gain most s electrons in r²SCAN. Beside an H, those must also match the metals that hold the electrons in our DFT code. If that leaves no O or no metal, the most changed one is added, which is that within 4 Å whose 1s level the defect moves most, up or down. In, Ga and Zn count as bonded to O within 2.65, 2.35 and 2.5 Å, and to H within 2.45, 2.2 and 2.25, and H to O within 1.3.", "film's_making": "The film is modelled by 8 cubic, periodic and stoichiometric cells of 180 atoms, with no surface and no hydrogen of their own. A learned potential cooled each from a melt, at 10 K/ps from 1,900 to 700 K, at no pressure. r²SCAN relaxed the cells to zero pressure, though a cube keeps a shear stress of about 1 GPa, and aged them: it put a vacancy (neutral, and +2) or a proton at each O, or a hydride beside each metal atom, relaxed, undid that and relaxed again, and kept any form that was over 0.04 eV lower with no O–O or metal–metal bond. A wider search can still find lower ones. A sputtered or ALD film isn't made so, and its structure may differ.", "known_errors": "An initial-state shift can have the wrong sign beside a defect: in our first 450 or so defects, r²SCAN's hole added 0.4 to 1.0 eV at a hydroxyl, and took 0.3 to 1.0 eV from a metal with trapped electrons, 0.2 ± 0.1 from a hydride's metal and 0.1 ± 0.2 from an O beside a vacancy. Beside a charged defect that was alone, with no free carriers, the shifts would be roughly 0.2 eV higher for each positive charge and lower for each negative one, which can be 100% of them, and that isn't added. The few drawn atoms leave the zero of the shifts with a hole unsure by about 0.04 eV, or 8% of a shift of 0.5 eV. In five defects' cells, a cutoff of 600 eV or four k-points moved r²SCAN's shifts by at most 0.01 eV, or 2% of their mean size. Between gases, such shifts were within about 5% of those of PySCF with all electrons, though each metal had only two or three gases. No larger cell was tried, and no second code has repeated a film.", "lab_check": "Against hydroxyls' measured O 1s shifts in eight crystalline hydroxides and oxyhydroxides, r²SCAN's were 14% (0.16 eV) off on average, mostly too small, which passes our bar of 25%. LAK's and HSE06's were 12% off. In amorphous InGaZnO₄, ZnGa₂O₄ and ZnAl₂O₄, seven separations of O 1s from a metal's line, less the same in that metal's own oxide, were 92% (0.23 eV) off in r²SCAN, which misses that bar, though the sources themselves scatter by 0.1 to 0.3 eV. The shifts of metal–metal bonds in GaSe and InSe had the right sign and were 33% too small, but are too few for a test. No shift at a vacancy or a hydride was checked.", "series": "XPS shifts: added H atoms in amorphous In–Ga oxide (In:Ga = 1:5)", "cell": {"name": "cell 7, site 80", "atoms_with_no_defect": "In12 Ga60 O108", "side_Å": 12.94, "film's_density_g/cm³": 5.5}, "charge": "+1", "hydrogen_is": "a hydroxyl", "atoms_within_4_Å_of_the_defect_or_described_below,_by_their_numbers_in_this_cell,_xyz_in_Å": "H 180: 0.00 0.00 0.00; O 72: -0.86 -0.26 0.39; O 172: 1.70 -0.06 -0.44; Ga 27: -1.19 -2.00 -0.19; Ga 48: 2.08 -0.28 1.39; O 162: 0.08 -2.07 -1.61; O 136: 0.98 2.39 0.49; Ga 17: 1.81 1.69 -1.17; O 168: 0.85 -0.33 2.71; In 5: -1.30 -0.57 2.58; In 4: 2.05 -2.16 -0.96; In 3: -0.68 2.62 1.72; O 80: 0.51 2.51 -2.24; O 109: -2.03 1.35 2.47; O 150: -2.87 -1.86 -0.94; O 121: 2.81 -1.93 1.00; O 138: -2.34 -2.09 1.68; O 132: -2.06 0.81 -2.91; O 131: -0.57 -3.57 0.62; O 145: 3.21 1.13 1.75; Ga 69: -1.29 2.43 -2.68", "about_this_form": ["A wider search in r²SCAN has since found a lower form at this site and charge."], "atoms": [{"line": "O 1s of atom 72", "is": "a hydroxyl's O", "neighbours_(and_how_many_O_each_metal_has)": "Ga at 1.86 Å (5 O), In at 2.26 Å (6 O); H at 0.982 Å", "from_the_defect_Å": 0.98, "in_the_perfect_film": "Ga at 1.83 Å (5 O), Ga at 1.96 Å (5 O), In at 2.13 Å (6 O)", "moved_from_there_Å": 0.83, "initial-state_shift_in_r²SCAN_eV": 0.12, "of_which_the_change_from_the_perfect_film_eV": 0.84, "shift_with_the_hole_eV": {"r²SCAN": 0.7, "LAK": 0.83, "HSE06": 0.7}}, {"line": "Ga 2p of atom 48", "is": "the most changed metal within 4 Å", "neighbours": "O at 1.81, 1.84, 1.85 and 1.88 Å; nearest metal Ga at 2.99 Å", "from_the_defect_Å": 2.52, "in_the_perfect_film": "O at 1.92, 1.93, 1.94, 1.95 and 1.96 Å; nearest metal In at 2.94 Å", "moved_from_there_Å": 0.41, "initial-state_shift_in_r²SCAN_eV": -0.04, "of_which_the_change_from_the_perfect_film_eV": 0.47, "shift_with_the_hole_eV": {"r²SCAN": -0.03, "LAK": -0.05, "HSE06": -0.05}}], "other_atoms_within_4_Å": {"columns": "the atom (and its neighbours), its distance from the defect in Å, its initial-state shift in r²SCAN, and the change in that from the perfect film, in eV", "rows": ["O 172 (InGa2) 1.76 -0.12 0.73", "Ga 27 (5 O) 2.34 -0.23 0.21", "O 162 (InGa2) 2.62 -0.20 0.12", "O 136 (InGa2) 2.63 -0.41 0.18", "Ga 17 (5 O) 2.74 -0.09 0.28", "O 168 (InGa2, was InGa3) 2.86 -0.08 0.27", "In 5 (6 O) 2.95 -0.43 0.30", "In 4 (5 O) 3.13 0.48 0.36", "In 3 (4 O) 3.21 0.33 0.12", "O 80 (Ga3) 3.40 -0.34 0.06", "O 109 (In2Ga) 3.48 0.16 0.02", "O 150 (In3Ga) 3.55 0.21 0.00", "O 121 (InGa2) 3.55 0.17 0.36", "O 138 (In2Ga2) 3.56 -0.30 0.28", "O 132 (InGa2) 3.66 0.26 -0.03", "O 131 (Ga3) 3.66 -0.03 0.21", "O 145 (Ga3) 3.82 0.08 0.63", "Ga 69 (4 O) 3.84 0.02 -0.05"]}, "initial-state_shifts_in_r²SCAN_of_the_cell's_107_O_other_than_a_hydroxyl's": {"mean_change_from_the_perfect_film_of_the_12_within_4_Å_eV": 0.24, "greatest_eV": {"here": 1.07, "at_the_same_sites_in_the_perfect_film": 1.1}, "number_over_+0.8_eV": {"here": 5, "at_the_same_sites_in_the_perfect_film": 4}}, "rough_addition_to_the_shifts_beside_the_defect_if_it_were_alone,_with_no_background_or_free_carriers,_as_a_point_charge_in_the_film's_calculated_static_permittivity_eV": 0.22, "mean_seconds_for_one_hole_on_16_vCPUs,_with_the_last_two_starting_from_r²SCAN's_orbitals": {"the start in PBEsol": 250, "r²SCAN": 366, "LAK": 513, "HSE06": 2762}, "run_times": ["r²SCAN ground state, with core levels and field gradients, in VASP, 2 runs (180 to 181 atoms): 547 to 568 s each on 16 vCPUs (AMD EPYC, Intel Xeon).", "single points with a core hole in r²SCAN, then LAK, then HSE06, in VASP, 2 runs (181 atoms): 3,569 to 4,216 s each on 16 vCPUs (AMD EPYC).", "LAK ground state, with core levels and field gradients, in VASP (181 atoms): 759 s on 16 vCPUs (AMD EPYC).", "HSE06 ground state, with core levels and field gradients, in VASP (181 atoms): 3,348 s on 16 vCPUs (AMD EPYC)."]}